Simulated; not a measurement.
{"material": "Pm-3n V₃Ge(100) on Fm-3m TbTe(100)", "family": "joints between two conductors", "design": {"substrate": "TbTe", "film": "V3Ge", "fit": 1}, "method": "One abrupt interface between two stoichiometric slabs in vacuum, at 0 K, with the film strained to the substrate. Indices are on the axes of each space group's standard setting. Each crystal was relaxed beforehand in r²SCAN+rVV10 in VASP. The learned potential PET-MAD ranked its faces and endings, and with D3 chose the arrangement, and but for magnetic metals and some other magnets set the film's thinning and inner displacements and each slab's far face, which DFT holds as they are. r²SCAN+rVV10 in our DFT code (PAW, 480 eV, dipole correction) relaxed up to 6 Å on each side of the interface, and the same atoms of each slab alone, for up to three pairs of endings. The values are those of the pair with the highest work of separation less the cost of its two cuts, which is the potential's less what the bare slabs gain in DFT.", "check_against_measurements": {"summary": "The works were compared with published values for 30 pairs. The 6 pairs of solid elements, whose values rest on estimated surface energies, were 0.27 J/m² off (root mean square), but the 24 of a metal on a carbide, nitride or boride, mostly measured as liquid drops and then raised by 28% (the median by which the solid metals' calculated surface energies exceed their liquids' measured surface tensions), were 1.3 J/m² too high on average, and their differences hardly beat predicting none (1.15 against 1.26 J/m²). The work functions of 41 faces, nearly all of elements, were 0.31 eV off, and 0.11 eV too low on average. Works between other compounds, and the distance, are unchecked. About a fifth of the library was added after this comparison: most of its magnets, ordered alloys and semimetals, every crystal of over 24 atoms, and those with Pr, Nd or a noble gas.", "properties": {"work of separation": {"bar": "missed, with an error in a change of 1.18 J/m², against a bar of 0.45 and 1.44 for predicting no change", "least_change_taken_as_resolved": "1.45 J/m²"}, "contact potential": {"bar": "missed, with an error in a change of 0.41 eV, against a bar of 0.30 and 0.82 for predicting no change", "least_change_taken_as_resolved": "0.45 eV"}}}, "known_limit": "Where our DFT code holds a lanthanide's 4f shell in the core, it uses pslibrary's PAW files with an added f projector. That projector was set by agreement with VASP, so a repeat in VASP isn't wholly independent.", "warnings": ["V₃Ge is taken to have no magnetic order, and so has no spin here, whether or not r²SCAN would give it a moment.", "The 4f electrons of Tb are held in the core, as for a trivalent atom, by pslibrary's PAW files with an added f projector that was set by agreement with VASP.", "Nothing tests how far the two crystals would react in time, or whether this interface could be grown. Other faces, endings or oxygen contents can give very different values."], "substrate": {"formula": "TbTe", "space_group": "Fm-3m", "lattice_lengths_A": [6.145, 6.145, 6.145], "face": "(100)", "cells_in_the_ending": 1, "outer_planes_before_relaxing": "TbTe, TbTe at 3.1 Å", "on_the_relaxed_bare_face": "each element's outermost atom lies at a depth of 0.0 Å for Te and 0.7 Å for Tb", "bare_work_function_eV": 3.31}, "film": {"formula": "V3Ge", "space_group": "Pm-3n", "lattice_lengths_A": [4.73, 4.73, 4.73], "face": "(100)", "cells_in_the_ending": 1, "outer_planes_before_relaxing": "V₂Ge, V at 1.2 Å, V₂Ge at 2.4 Å", "on_the_relaxed_bare_face": "each element's outermost atom lies at a depth of 0.0 Å for Ge and 0.1 Å for V", "note": "The lattice lengths are the unstrained crystal's, and the bare levels the strained film's.", "bare_work_function_eV": 4.35}, "fit": "4 cells of V₃Ge(100) on 5 of TbTe(100), with [001] along [01-3], in 94.4 Å² and 120 atoms; the film is strained by +2.7% and +2.7% in the plane and −1.9% along its normal", "values": {"work_of_separation_J_per_m2": 1.78, "shortest_distance_across_A": 2.76, "contact_potential_eV": 1.05}, "standard_errors": {"work_of_separation_J_per_m2": 0.01, "contact_potential_eV": 0.27, "shortest_distance_across_A": 0.06}, "definitions": {"work_of_separation_J_per_m2": "The energy to part the interface into two relaxed slabs, with the film still strained.", "shortest_distance_across_A": "The shortest distance between an atom of the substrate and one of the film.", "contact_potential_eV": "The film's work function less the substrate's, on the bare faces that join.", "standard_errors": "Rough allowances for tied endings, a field in a slab, charge in r²SCAN's bands or a semimetal's gap on the k-mesh. They aren't statistical, and leave out the method's own error."}, "search": ["the learned potential PET-MAD, with D3's dispersion, relaxed 32 placings of 2 pairs of endings, and has a work of separation of 1.72 J/m² for this one", "TbTe ends, before relaxing and in one cell of its face, in TbTe, TbTe at 3.1 Å", "V₃Ge ends, before relaxing and in one cell of its face, in V₂Ge, V at 1.2 Å, V₂Ge at 2.4 Å", "the potential has no spin, and was given Y in place of Tb"], "other_endings": ["in the same DFT with V₃Ge ending in V, V₂Ge at 1.2 Å, V at 2.4 Å, which ranks 0.01 J/m² behind: contact potential +0.50 eV and work of separation 1.80 J/m², with a bare work function of 3.81 eV for V₃Ge and V–Te nearest across (its joined cell's furthest atom, of V, moved 1.37 Å; less sure, for a rearranged joined cell and a slab that may have changed form)", "another pair of endings ties with the first, in this ranking or in the potential's alone, so its values could have come first"], "bonding": "shortest distance across 2.76 Å (Ge–Tb, the film's atom first); contacts within 1.17 times their covalent radii and 0.7 Å of both atoms' shortest: Ge–Tb 7.4 per nm² at 2.76–3.52 Å, V–Te 5.3 per nm² at 2.83–3.37 Å, V–Tb 10.6 per nm² at 2.88–3.48 Å", "structure": {"cell_A": [[4.345, 8.691, 0.0], [-8.691, 4.345, 0.0], [0.0, 0.0, 35.84]], "symbols": "Tb Te Tb Te Tb Te Tb Te Tb Te Tb Te Tb Te Tb Te Tb Te Tb Te Tb Te Tb Te Tb Te Tb Te Tb Te Tb Te Tb Te Tb Te Tb Te Tb Te V V V Ge V V V Ge V V V Ge V V V Ge V V V Ge V V V Ge V V V Ge V V V Ge V V V Ge V V V Ge V V V Ge V V V Ge V V V Ge V V V Ge V V V Ge V V V Ge V V V Ge V V V Ge V V V Ge V V V Ge", "substrate_atoms": 40, "positions_from_the_learned_potential_A": [[-2.16, 6.48, 7.21], [-4.33, 4.3, 6.58], [-4.33, 4.3, 9.69], [-2.15, 6.48, 10.15], [-2.13, 6.53, 13.01], [-4.33, 4.31, 12.98], [-3.91, 4.19, 17.06], [-2.27, 6.38, 15.85], [-2.16, 10.82, 7.21], [-4.33, 8.65, 6.58], [-4.33, 8.65, 9.69], [-2.15, 10.82, 10.15], [-2.16, 10.81, 13.16], [-4.36, 8.68, 13.07], [-4.61, 8.89, 16.47], [-2.21, 10.91, 16.13], [-6.5, 6.48, 7.21], [-4.33, 12.99, 6.58], [-4.33, 12.99, 9.69], [-6.5, 6.48, 10.15], [-6.48, 6.5, 13.42], [-4.32, 13.01, 13.08], [-4.33, 13.0, 16.33], [-6.24, 6.22, 16.44], [2.19, 6.48, 7.21], [0.02, 4.3, 6.58], [0.02, 4.3, 9.69], [2.19, 6.48, 10.15], [2.18, 6.49, 13.53], [0.07, 4.33, 13.06], [0.21, 4.21, 16.43], [1.84, 6.88, 16.53], [-2.16, 2.13, 7.21], [0.02, 8.65, 6.58], [0.02, 8.65, 9.69], [-2.15, 2.13, 10.15], [-2.12, 2.19, 13.18], [0.06, 8.68, 13.0], [-0.73, 8.54, 17.17], [-2.03, 2.09, 16.14], [-3.28, 4.27, 29.26], [-1.64, 2.1, 28.14], [-0.56, 4.26, 28.15], [-0.02, 10.79, 28.4], [-3.27, 4.27, 27.22], [1.1, 10.23, 25.97], [3.21, 9.17, 25.97], [-1.1, 3.18, 25.88], [-3.27, 4.27, 24.79], [-1.66, 2.07, 23.65], [-0.55, 4.29, 23.64], [-0.01, 10.79, 23.66], [-3.28, 4.28, 22.48], [1.08, 10.2, 21.35], [3.2, 9.14, 21.33], [-1.15, 3.13, 21.38], [-3.32, 4.29, 20.07], [-1.65, 2.18, 18.93], [-0.62, 4.33, 19.25], [-0.02, 10.77, 19.12], [-1.11, 8.62, 29.26], [0.53, 6.45, 28.14], [1.61, 8.61, 28.15], [-2.19, 6.44, 28.4], [-1.1, 8.61, 27.22], [-1.07, 5.88, 25.97], [1.04, 4.83, 25.97], [1.07, 7.53, 25.88], [-1.1, 8.61, 24.79], [0.52, 6.41, 23.64], [1.63, 8.64, 23.63], [-2.19, 6.44, 23.68], [-1.09, 8.61, 22.49], [-1.08, 5.87, 21.39], [1.05, 4.82, 21.34], [1.08, 7.5, 21.36], [-1.07, 8.59, 20.13], [0.58, 6.39, 19.09], [1.71, 8.62, 19.16], [-2.19, 6.44, 19.1], [-7.63, 6.44, 29.26], [-5.99, 4.27, 28.14], [-4.91, 6.44, 28.15], [-4.36, 12.96, 28.4], [-7.62, 6.44, 27.22], [-3.24, 12.4, 25.97], [-1.13, 11.35, 25.97], [-5.45, 5.36, 25.88], [-7.62, 6.44, 24.79], [-6.0, 4.25, 23.63], [-4.89, 6.47, 23.64], [-4.36, 12.96, 23.65], [-7.63, 6.45, 22.46], [-3.23, 12.43, 21.33], [-1.11, 11.37, 21.36], [-5.44, 5.39, 21.37], [1.02, 2.14, 20.05], [-6.12, 4.25, 19.2], [-4.97, 6.48, 19.07], [-4.37, 12.97, 19.12], [-5.45, 10.79, 29.26], [-3.82, 8.62, 28.14], [-2.73, 10.78, 28.15], [-6.53, 8.62, 28.4], [-5.45, 10.79, 27.22], [-5.41, 8.06, 25.97], [-3.3, 7.0, 25.97], [-3.27, 9.7, 25.88], [-5.45, 10.79, 24.79], [-3.83, 8.59, 23.65], [-2.72, 10.82, 23.65], [-6.54, 8.61, 23.66], [-5.43, 10.78, 22.46], [-5.42, 8.06, 21.33], [-3.3, 7.01, 21.39], [-3.23, 9.75, 21.38], [-5.39, 10.75, 20.05], [-3.75, 8.56, 19.24], [-2.74, 10.71, 18.93], [-6.53, 8.62, 19.04]], "relaxed_positions_A": [[-2.16, 6.48, 7.21], [-4.33, 4.3, 6.58], [-4.33, 4.3, 9.69], [-2.15, 6.48, 10.15], [-2.15, 6.5, 13.04], [-4.32, 4.29, 12.98], [-3.98, 4.22, 17.06], [-2.24, 6.4, 15.89], [-2.16, 10.82, 7.21], [-4.33, 8.65, 6.58], [-4.33, 8.65, 9.69], [-2.15, 10.82, 10.15], [-2.18, 10.82, 13.17], [-4.36, 8.67, 13.09], [-4.52, 8.79, 16.5], [-2.19, 10.9, 16.16], [-6.5, 6.48, 7.21], [-4.33, 12.99, 6.58], [-4.33, 12.99, 9.69], [-6.5, 6.48, 10.15], [-6.47, 6.47, 13.29], [-4.33, 13.0, 13.07], [-4.33, 12.99, 16.39], [-6.31, 6.26, 16.36], [2.19, 6.48, 7.21], [0.02, 4.3, 6.58], [0.02, 4.3, 9.69], [2.19, 6.48, 10.15], [2.15, 6.5, 13.34], [0.05, 4.3, 13.09], [0.13, 4.19, 16.48], [1.92, 6.73, 16.41], [-2.16, 2.13, 7.21], [0.02, 8.65, 6.58], [0.02, 8.65, 9.69], [-2.15, 2.13, 10.15], [-2.12, 2.15, 13.18], [0.02, 8.68, 12.99], [-0.56, 8.57, 17.12], [-2.14, 2.02, 16.16], [-3.28, 4.28, 29.29], [-1.64, 2.11, 28.18], [-0.56, 4.27, 28.19], [-0.02, 10.79, 28.43], [-3.27, 4.28, 27.25], [1.1, 10.23, 26.01], [3.21, 9.18, 26.01], [-1.1, 3.19, 25.92], [-3.27, 4.27, 24.83], [-1.66, 2.08, 23.67], [-0.55, 4.3, 23.68], [-0.01, 10.79, 23.7], [-3.28, 4.27, 22.52], [1.08, 10.22, 21.39], [3.18, 9.15, 21.35], [-1.13, 3.14, 21.4], [-3.32, 4.29, 20.09], [-1.66, 2.2, 18.95], [-0.62, 4.35, 19.26], [-0.02, 10.78, 19.15], [-1.11, 8.62, 29.29], [0.53, 6.45, 28.18], [1.61, 8.62, 28.19], [-2.19, 6.45, 28.43], [-1.1, 8.62, 27.25], [-1.07, 5.89, 26.01], [1.04, 4.84, 26.01], [1.07, 7.53, 25.92], [-1.1, 8.62, 24.83], [0.52, 6.42, 23.67], [1.63, 8.64, 23.67], [-2.19, 6.45, 23.7], [-1.1, 8.62, 22.52], [-1.08, 5.87, 21.41], [1.04, 4.83, 21.36], [1.06, 7.5, 21.38], [-1.06, 8.6, 20.11], [0.59, 6.39, 19.09], [1.74, 8.62, 19.19], [-2.19, 6.44, 19.12], [-7.63, 6.45, 29.29], [-5.99, 4.28, 28.18], [-4.91, 6.44, 28.19], [-4.36, 12.97, 28.43], [-7.62, 6.45, 27.25], [-3.24, 12.41, 26.01], [-1.13, 11.35, 26.01], [-5.45, 5.36, 25.92], [-7.62, 6.45, 24.83], [-6.0, 4.25, 23.67], [-4.89, 6.47, 23.67], [-4.36, 12.96, 23.68], [-7.63, 6.45, 22.5], [-3.22, 12.44, 21.35], [-1.11, 11.37, 21.39], [-5.43, 5.4, 21.39], [1.02, 2.16, 20.08], [-6.14, 4.27, 19.23], [-4.98, 6.5, 19.08], [-4.37, 12.98, 19.15], [-5.45, 10.8, 29.29], [-3.82, 8.63, 28.18], [-2.73, 10.79, 28.19], [-6.53, 8.62, 28.43], [-5.45, 10.79, 27.25], [-5.41, 8.06, 26.01], [-3.3, 7.01, 26.01], [-3.27, 9.71, 25.92], [-5.45, 10.79, 24.83], [-3.83, 8.6, 23.68], [-2.71, 10.82, 23.67], [-6.53, 8.62, 23.68], [-5.44, 10.79, 22.49], [-5.42, 8.07, 21.36], [-3.29, 7.02, 21.41], [-3.25, 9.76, 21.4], [-5.4, 10.75, 20.07], [-3.75, 8.54, 19.25], [-2.73, 10.71, 18.93], [-6.53, 8.62, 19.05]], "largest_force_eV_per_A": 0.038}, "run_times": ["structure search with the learned potential PET-MAD and D3 (120 atoms): 213 s on 16 vCPUs (Intel Xeon).", "r²SCAN+rVV10 relaxation of a slab in our DFT code, 5 runs (40 to 120 atoms): 71 to 733 s each on 16 vCPUs (Intel Xeon).", "r²SCAN+rVV10 single point of a slab in our DFT code, 5 runs (40 to 120 atoms): 56 to 1,209 s each on 16 vCPUs (Intel Xeon)."]}